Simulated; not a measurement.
{"formula": "Ag2PtF6", "space_group": "R-3", "property": "dielectric response", "method": {"name": "r²SCAN perturbation theory for the field, and r²SCAN+rVV10 finite displacements for the vibrations, at 0 K", "program": "dft", "known_error": "In our tests against measurements, in r²SCAN, electronic permittivities under 5, in transition metals' compounds, were typically 10% off (4 crystals), and static ones under 20 were 4% off (85, mostly measured at room temperature)."}, "notes": ["The indices and the reflectance, at normal incidence, hold well below the gap and above the vibrations, and the polarisability is by Clausius and Mossotti's relation. A single permittivity is a mean over directions, and the single index and the reflectance follow from the mean electronic permittivity. The principal indices are listed lowest first, and the birefringence is their spread.", "Tensors have x along a and y in the plane of a and b, and a Born tensor is that of the atom at its site's listed position, with a row for each direction of the field.", "The listed frequencies are harmonic, at Γ and transverse, with each degenerate set given once. Stability away from Γ wasn't calculated.", "The values leave out spin–orbit coupling.", "The remaining notes are on the crystal's structure and ground state.", "r²SCAN+rVV10 puts Cu's and Ag's filled d levels too high, so such a compound's gap is typically 1 to 2 eV too narrow, and can close."], "caution": "The crystal's structure or ground state is in some doubt; see the notes after the results.", "values": {"static_permittivity": 6.08, "electronic_permittivity": 3.19, "ionic_permittivity": 2.89, "refractive_index": 1.79, "principal_refractive_indices": [1.689, 1.831, 1.831], "birefringence": 0.142, "reflectance_below_the_gap": 0.079, "electronic_polarisability_Å3_per_formula_unit": 12.3, "static_permittivity_tensor": [[5.97, 0, 0], [0, 5.97, 0], [0, 0, 6.3]], "electronic_permittivity_tensor": [[3.35, 0, 0], [0, 3.35, 0], [0, 0, 2.85]], "born_charges_e": [{"site": "Ag", "mean": 1.42, "tensor": [[1.53, 0.04, 0], [-0.04, 1.53, 0], [0, 0, 1.21]]}, {"site": "Pt", "mean": 2.85, "tensor": [[2.97, -0.12, 0], [0.12, 2.97, 0], [0, 0, 2.59]]}, {"site": "F", "mean": -0.95, "tensor": [[-0.78, 0.35, 0.19], [0.34, -1.24, -0.3], [0.18, -0.31, -0.83]]}], "infrared_active_frequencies_cm-1": [73, 117, 219, 241, 301, 302, 546, 566], "permittivity_that_each_adds": [0.91, 1.24, 0.0, 0.13, 0.21, 0.0, 0.1, 0.29], "other_optical_frequencies_cm-1": [53, 78, 126, 158, 218, 250, 564, 576], "highest_polar_longitudinal_frequency_cm-1": 604}, "structure": {"cell": {"a": 6.052, "c": 11.534}, "sites": [["Ag", "6c", 0, 0, 0.2899], ["Pt", "3a", 0, 0, 0], ["F", "18f", 0.0412, 0.2926, 0.0879]], "relaxed_in": "r²SCAN+rVV10", "starting_structure": "a calculated one, made by putting other elements into a structure from the Materials Project or the Crystallography Open Database and relaxing it with the learned potential PET-OMat"}, "ground_state": {"method": "r²SCAN+rVV10", "program": "dft", "energy_above_hull_meV_per_atom": 0, "magnetic_order": "none"}, "notes_on_the_results": {"notes": ["Of the 2.89 that the ions add to the mean permittivity, 1.24 comes from the vibration at 117 cm⁻¹ (kinetic energy 58% Ag, 30% Pt and 12% F), 0.91 from that at 73 cm⁻¹ (58% Ag, 31% Pt and 11% F) and 0.29 from that at 566 cm⁻¹ (81% F and 19% Pt). The polar vibrations' mean frequency, weighted by what each adds and taken over inverse squares, is 104 cm⁻¹.", "The lowest optical vibration's kinetic energy is 98% Ag, and the highest one's 100% F.", "The structure's symmetry forbids piezoelectricity.", "The remaining notes are on the crystal's structure and ground state.", "The crystal's relaxation moved far from the starting structure."]}, "run_times": {"this_property": ["r²SCAN+rVV10 finite-difference Γ-point phonons with their ground state (9 atoms, 162 k-points): 41 s on 16 vCPUs (AMD EPYC).", "r²SCAN DFPT permittivity and Born charges with their ground state (9 atoms, 162 k-points, further k-points of its own for the field's response): 11 s on 16 vCPUs (AMD EPYC).", "Together these used 14 vCPU-minutes."]}}